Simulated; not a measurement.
{"molecule": "IrCp(CO)(py)", "what": "How carbonyl(cyclopentadienyl)(pyridine)iridium ionises, takes up an electron and breaks into ions, in the gas", "formula": "C11H10IrNO", "ligands": {"Cp": "cyclopentadienyl", "CO": "carbonyl", "py": "pyridine"}, "about": "Each species is calculated as one molecule in vacuum, in its lowest form found. Molecules are chosen to fill series, and some have never been made.", "series": ["The ions of MCp(CO)(py), in the gas", "The ions of IrCp(CO)L (L neutral), in the gas", "Ions by the loss of Cp from MCp(CO)(py), in the gas", "Ions by the loss of Cp from IrCp(CO)L (L neutral), in the gas", "Ions by the loss of CO from MCp(CO)(py), in the gas", "Ions by the loss of CO from IrCp(CO)L (L neutral), in the gas", "Ions by the loss of py from MCp(CO)(py), in the gas", "Ions by the loss of L from IrCp(CO)L (L neutral), in the gas"], "method": {"program": "PySCF 2.15.1, with density fitting. Our own code converges most of its orbitals, by direct minimisation, moves the atoms, and does some of its sums in a faster order.", "structures": "Relaxed in ωB97X-D3(BJ) and def2-TZVP (def2-SVP on C and H past 12 atoms), with core potentials beyond Kr, and with diffuse s and p functions for an anion. Differences of its forces gave the harmonic vibrations. Hirshfeld's charges and spins rest on spherical, spin-restricted Hartree–Fock atoms in their ground configurations, with fractional fillings.", "search": "A neutral's shapes, conformers and spins were searched with the learned potential OrbMol-v2, and then with DFT. Each ion was relaxed in its likely spins, first in def2-SVP, from the neutral's structure, from forms that the potential proposed and, with up to 8 atoms, from stretched and bent ones. It's the lowest form that any start reached, even if its bonds changed. Other isomers weren't searched for, and may lie lower.", "energies": "Differences of single points on those structures, with all electrons and scalar relativity (X2C), in x2c-TZVPPall with diffuse s, p and d functions (on H, x2c-TZVPall with a diffuse s). Each electronic state is the lowest found in ωB97X-D3(BJ), and the other methods start from it. Open shells are unrestricted, and so is a singlet where that was found to lower it. The main method is ωB97M-V, whose VV10 term is added after convergence, and B2GP-PLYP is a double hybrid. Each species has the spin that is lowest in ωB97M-V, unless all three other functionals put another lower. PBE0, and r²SCAN more so, tend to spread a hole or an extra electron too widely, which makes such ions too stable. An anion counts only if it holds its electron, in ωB97M-V and at its own structure, since the energy of one that doesn't depends on the basis.", "shared_terms": "Every method's value includes the same spin–orbit shift, from two-component X2C with Boettger's screening, in a split-valence basis, with 30% exact and 70% non-collinear Slater exchange, whose spin part is scaled where a transition metal's spin would otherwise change. In tests that scaling itself lowered a state by up to 0.14 eV (2% of an ionisation energy), and which states had it isn't recorded. The shift can also miss much of a degenerate level's lowering, which matters most in small radicals of heavy metals. Adiabatic values and thresholds are for 0 K, with the same unscaled zero-point energies. Vertical ones have none. An affinity is positive where the anion lies below the neutral.", "neutrals_whose_search_was_refined_in_PBE0-D3(BJ)_in_dft": ["IrCp(CO)(py)", "Cp", "IrCp(py)", "CO", "IrCp(CO)", "pyridine"]}, "checks_against_measurements": ["On 24 measured vertical ionisation energies of transition metals' compounds (d⁰ and d¹⁰ halides and oxides, metallocenes and two carbonyls), ωB97M-V is off by a mean of 0.22 eV (2.3%), which passes the limit of 5% that was set beforehand, as do its trends. It had no case like this one, so this counts as unchecked.", "On 23 measured adiabatic ionisation energies of transition metals' compounds (small oxides, carbonyls, Cp compounds and three monofluorides), ωB97M-V is off by a mean of 0.22 eV (2.9%), which passes the limit of 5% that was set beforehand, as do its trends. It had no case like this one, so this counts as unchecked.", "On 36 measured adiabatic electron affinities of transition metals' compounds (mostly oxides and carbonyls, with only two halides), ωB97M-V is off by a mean of 0.20 eV (9.8%), which passes the limit of 12% that was set beforehand, as do its trends. It had no case like this one, so this counts as unchecked.", "On 14 measured vertical detachment energies (two thirds of them of metal halides' closed-shell anions), ωB97M-V is off by a mean of 0.13 eV (2.7%), but that is too few to judge. It gave no value for 1 more. Its mean signed error is -2.0%, and its largest is 0.22 eV. Its differences between related molecules are 17% off, and 5 of the 5 that are clearly not zero have the right sign. The other methods' mean errors are PBE0-D3(BJ) 11.1% on 14, r²SCAN-D4 15.0% on 14, B2GP-PLYP-D3(BJ) 5.4% on 14, CCSD(T) 1.2% on 14.", "On 16 measured thresholds of dissociative ionisation (of halomethanes, three hydrides and three carbonyls), ωB97M-V is off by a mean of 0.25 eV (2.1%), which passes the limit of 3% that was set beforehand, as do its trends. It had no case like this one, so this counts as unchecked.", "Vertical affinities and the other thresholds have no check of their own."], "check_of_the_search": "120 of these molecules, of up to 25 atoms, were drawn at random and calculated again from other starts, with twice the search. Of 63 main-group ones, 59 kept their ionisation energies and adiabatic affinity within 0.05 eV (about 0.5% of an ionisation energy), and in 1 a value changed by over 0.2 eV or only one search found the ion. Of 57 with a transition metal, 54 kept their ionisation energies and adiabatic affinity within 0.05 eV (about 0.5% of an ionisation energy), and in none a value changed by over 0.2 eV or only one search found the ion.", "check_in_a_second_code": "Psi4 1.11 repeated ωB97M-V's single points for 56 small molecules drawn at random, from its own first guess and with no search for the electronic state. Of 99 adiabatic ionisation energies and affinities, 88 agree within 0.02 eV (about 0.2% of an ionisation energy, or 1% of an affinity), and 9 differ by over 0.1 eV. In 8 of those Psi4's total energies are the higher, as they would be if it stopped in a higher state. The median difference is 0.3 meV. ", "doubts": ["Some of these results are doubtful; see the notes after them."], "ionisation": {"vertical_ionisation_energy": {"eV": {"ωB97M-V": 6.0, "PBE0-D3(BJ)": 6.01, "r²SCAN-D4": 6.02, "B2GP-PLYP-D3(BJ)": 6.11}, "agreement": "They agree on its sign, and span 0.11 eV (2% of ωB97M-V's).", "of_which_eV": {"spin–orbit": -0.04}}, "adiabatic_ionisation_energy": {"eV": {"ωB97M-V": 5.82, "PBE0-D3(BJ)": 5.88, "r²SCAN-D4": 5.95, "B2GP-PLYP-D3(BJ)": 6.01}, "agreement": "They agree on its sign, and span 0.19 eV (3% of ωB97M-V's).", "of_which_eV": {"zero-point": 0.02, "spin–orbit": -0.03}}, "the_ion's_relaxation_from_the_neutral's_structure_in_ωB97M-V_eV": -0.2, "the_orbital_that_is_emptied_in_ωB97M-V": {"percent_on": {"C 2p": 46, "Ir 5d": 44, "O 2p": 6}, "rms_radius_Å": 2.0, "without_that_electron_it_is_a": "doublet"}}, "attachment": {"vertical_electron_affinity": {"eV": {"ωB97M-V": 0.13, "PBE0-D3(BJ)": 0.19, "r²SCAN-D4": 0.21, "B2GP-PLYP-D3(BJ)": 0.05}, "agreement": "They leave its sign open, as one is within 0.05 eV of zero, and span 0.16 eV (123% of ωB97M-V's).", "of_which_eV": {"spin–orbit": 0.0}}, "adiabatic_electron_affinity": {"eV": {"ωB97M-V": 0.48, "PBE0-D3(BJ)": 0.53, "r²SCAN-D4": 0.56, "B2GP-PLYP-D3(BJ)": 0.4}, "agreement": "They agree on its sign, and span 0.16 eV (33% of ωB97M-V's).", "of_which_eV": {"zero-point": 0.16, "spin–orbit": 0.01}}, "anion's_vertical_detachment_energy": {"eV": {"ωB97M-V": 0.57, "PBE0-D3(BJ)": 0.63, "r²SCAN-D4": 0.64, "B2GP-PLYP-D3(BJ)": 0.47}, "agreement": "They agree on its sign, and span 0.17 eV (30% of ωB97M-V's).", "of_which_eV": {"spin–orbit": 0.0}}, "the_ion's_relaxation_from_the_neutral's_structure_in_ωB97M-V_eV": -0.18, "the_extra_electron's_orbital_in_the_relaxed_anion_in_ωB97M-V": {"percent_on": {"C 2p": 69, "N 2p": 26}, "rms_radius_Å": 2.1, "without_that_electron_it_is_a": "singlet"}}, "breaking": {"a_threshold_is": "The least energy that an electron has to bring, for two parts at rest in their lowest forms. An ion can appear later than that, since no barrier or rate of breaking is calculated, and attachment happens only at the molecule's resonances, which aren't calculated either. A negative threshold means that the step gives out energy. To break a bond into neutrals or an ion pair, an electron usually has to excite the molecule first, which can take several eV more than the energy given. Only the breaks that are listed were calculated, and another, such as one within a ligand or the loss of H2 or HX, may need less.", "breaks": [{"parts": [{"species": "Ir(CO)(py)", "name": "carbonyl(pyridine)iridium", "spins": {"Ir(CO)(py)": "doublet", "Ir(CO)(py)⁺": "triplet", "Ir(CO)(py)⁻": "singlet"}, "in_ωB97M-V_eV": {"adiabatic ionisation energy": 6.94, "adiabatic electron affinity": 0.79}}, {"species": "Cp", "name": "cyclopentadienyl radical", "spins": {"Cp": "doublet", "Cp⁺": "triplet", "Cp⁻": "singlet"}, "in_ωB97M-V_eV": {"adiabatic ionisation energy": 8.32, "adiabatic electron affinity": 1.78}}], "thresholds": [{"bond dissociation energy at 0 K": "IrCp(CO)(py) → Ir(CO)(py) + Cp", "eV": {"ωB97M-V": 3.07, "PBE0-D3(BJ)": 3.11, "r²SCAN-D4": 3.04, "B2GP-PLYP-D3(BJ)": 3.3}, "agreement": "They agree on its sign, and span 0.26 eV (8% of ωB97M-V's).", "of_which_eV": {"zero-point": -0.18, "spin–orbit": -0.21}}, {"dissociative ionisation": "e⁻ + IrCp(CO)(py) → Ir(CO)(py)⁺ + Cp + 2 e⁻", "eV": {"ωB97M-V": 10.01, "PBE0-D3(BJ)": 10.13, "r²SCAN-D4": 10.22, "B2GP-PLYP-D3(BJ)": 10.57}, "agreement": "They agree on its sign, and span 0.56 eV (6% of ωB97M-V's).", "of_which_eV": {"zero-point": -0.17, "spin–orbit": -0.26}, "dissociation_energy_of_IrCp(CO)(py)⁺_into_these_in_ωB97M-V_eV": 4.18}, {"dissociative ionisation": "e⁻ + IrCp(CO)(py) → Ir(CO)(py) + Cp⁺ + 2 e⁻", "eV": {"ωB97M-V": 11.39, "PBE0-D3(BJ)": 11.35, "r²SCAN-D4": 11.24, "B2GP-PLYP-D3(BJ)": 11.48}, "agreement": "They agree on its sign, and span 0.24 eV (2% of ωB97M-V's).", "of_which_eV": {"zero-point": -0.1, "spin–orbit": -0.21}, "dissociation_energy_of_IrCp(CO)(py)⁺_into_these_in_ωB97M-V_eV": 5.56}, {"dissociative attachment": "e⁻ + IrCp(CO)(py) → Ir(CO)(py)⁻ + Cp", "eV": {"ωB97M-V": 2.28, "PBE0-D3(BJ)": 2.18, "r²SCAN-D4": 1.83, "B2GP-PLYP-D3(BJ)": 2.54}, "agreement": "They agree on its sign, and span 0.71 eV (31% of ωB97M-V's).", "of_which_eV": {"zero-point": -0.3, "spin–orbit": -0.22}, "dissociation_energy_of_IrCp(CO)(py)⁻_into_these_in_ωB97M-V_eV": 2.75}, {"dissociative attachment": "e⁻ + IrCp(CO)(py) → Ir(CO)(py) + Cp⁻", "eV": {"ωB97M-V": 1.29, "PBE0-D3(BJ)": 1.38, "r²SCAN-D4": 1.36, "B2GP-PLYP-D3(BJ)": 1.46}, "agreement": "They agree on its sign, and span 0.17 eV (13% of ωB97M-V's).", "of_which_eV": {"zero-point": -0.18, "spin–orbit": -0.21}, "dissociation_energy_of_IrCp(CO)(py)⁻_into_these_in_ωB97M-V_eV": 1.76}, {"ion pair": "e⁻ + IrCp(CO)(py) → Ir(CO)(py)⁺ + Cp⁻ + e⁻", "eV": {"ωB97M-V": 8.22, "PBE0-D3(BJ)": 8.39, "r²SCAN-D4": 8.53, "B2GP-PLYP-D3(BJ)": 8.73}, "agreement": "They agree on its sign, and span 0.51 eV (6% of ωB97M-V's).", "of_which_eV": {"zero-point": -0.17, "spin–orbit": -0.26}}]}, {"parts": [{"species": "IrCp(py)", "name": "(cyclopentadienyl)(pyridine)iridium", "spins": {"IrCp(py)": "singlet", "IrCp(py)⁺": "doublet", "IrCp(py)⁻": "doublet"}, "in_ωB97M-V_eV": {"adiabatic ionisation energy": 6.7, "adiabatic electron affinity, to IrCp(py)⁻ (rearranged)": -0.08}, "notes": ["IrCp(py) has 4 further Ir–C contacts at a bonding distance (2.10, 2.11, 2.12 Å).", "IrCp(py)⁻ has 1 stretched or broken Ir–C bond (3.07 Å).", "In the search's def2-SVP, the lowest form with the neutral's bonds is a doublet 0.1 eV higher, which may not be a minimum."]}, {"species": "CO", "name": "carbon monoxide", "spins": {"CO": "singlet", "CO⁺": "doublet"}, "in_ωB97M-V_eV": {"adiabatic ionisation energy": 14.21}, "notes": ["No form of CO⁻ was found that holds its electron and lies less than 1 eV above CO, in ωB97X-D3(BJ) and without zero-point energy."]}], "thresholds": [{"bond dissociation energy at 0 K": "IrCp(CO)(py) → IrCp(py) + CO", "eV": {"ωB97M-V": 1.01, "PBE0-D3(BJ)": 1.36, "r²SCAN-D4": 1.63, "B2GP-PLYP-D3(BJ)": 1.32}, "agreement": "They agree on its sign, and span 0.62 eV (61% of ωB97M-V's).", "of_which_eV": {"zero-point": -0.1, "spin–orbit": -0.04}}, {"dissociative ionisation": "e⁻ + IrCp(CO)(py) → IrCp(py)⁺ + CO + 2 e⁻", "eV": {"ωB97M-V": 7.71, "PBE0-D3(BJ)": 8.04, "r²SCAN-D4": 8.27, "B2GP-PLYP-D3(BJ)": 8.07}, "agreement": "They agree on its sign, and span 0.56 eV (7% of ωB97M-V's).", "of_which_eV": {"zero-point": -0.08, "spin–orbit": -0.07}, "dissociation_energy_of_IrCp(CO)(py)⁺_into_these_in_ωB97M-V_eV": 1.89}, {"dissociative ionisation": "e⁻ + IrCp(CO)(py) → IrCp(py) + CO⁺ + 2 e⁻", "eV": {"ωB97M-V": 15.22, "PBE0-D3(BJ)": 15.34, "r²SCAN-D4": 15.46, "B2GP-PLYP-D3(BJ)": 15.35}, "agreement": "They agree on its sign, and span 0.24 eV (2% of ωB97M-V's).", "of_which_eV": {"zero-point": -0.09, "spin–orbit": -0.04}, "dissociation_energy_of_IrCp(CO)(py)⁺_into_these_in_ωB97M-V_eV": 9.4}, {"dissociative attachment": "e⁻ + IrCp(CO)(py) → IrCp(py)⁻ (rearranged) + CO", "eV": {"ωB97M-V": 1.09, "PBE0-D3(BJ)": 1.29, "r²SCAN-D4": 1.39, "B2GP-PLYP-D3(BJ)": 1.34}, "agreement": "They agree on its sign, and span 0.30 eV (28% of ωB97M-V's).", "of_which_eV": {"zero-point": -0.27, "spin–orbit": -0.03}, "dissociation_energy_of_IrCp(CO)(py)⁻_into_these_in_ωB97M-V_eV": 1.56}, {"ion pair": "e⁻ + IrCp(CO)(py) → IrCp(py)⁻ (rearranged) + CO⁺ + e⁻", "eV": {"ωB97M-V": 15.3, "PBE0-D3(BJ)": 15.26, "r²SCAN-D4": 15.22, "B2GP-PLYP-D3(BJ)": 15.36}, "agreement": "They agree on its sign, and span 0.14 eV (1% of ωB97M-V's).", "of_which_eV": {"zero-point": -0.26, "spin–orbit": -0.03}}]}, {"parts": [{"species": "IrCp(CO)", "name": "carbonyl(cyclopentadienyl)iridium", "spins": {"IrCp(CO)": "triplet", "IrCp(CO)⁺": "doublet", "IrCp(CO)⁻": "doublet"}, "in_ωB97M-V_eV": {"adiabatic ionisation energy": 6.87, "adiabatic electron affinity": 1.53}}, {"species": "pyridine", "name": "pyridine", "spins": {"pyridine": "singlet", "pyridine⁺": "doublet"}, "in_ωB97M-V_eV": {"adiabatic ionisation energy": 9.12}, "notes": ["No form of pyridine⁻ was found that holds its electron and lies less than 1 eV above pyridine, in ωB97X-D3(BJ) and without zero-point energy."]}], "thresholds": [{"bond dissociation energy at 0 K": "IrCp(CO)(py) → IrCp(CO) + pyridine", "eV": {"ωB97M-V": 1.79, "PBE0-D3(BJ)": 1.86, "r²SCAN-D4": 1.85, "B2GP-PLYP-D3(BJ)": 2.13}, "agreement": "They agree on its sign, and span 0.34 eV (19% of ωB97M-V's).", "of_which_eV": {"zero-point": -0.08, "spin–orbit": -0.03}}, {"dissociative ionisation": "e⁻ + IrCp(CO)(py) → IrCp(CO)⁺ + pyridine + 2 e⁻", "eV": {"ωB97M-V": 8.66, "PBE0-D3(BJ)": 8.79, "r²SCAN-D4": 8.93, "B2GP-PLYP-D3(BJ)": 9.02}, "agreement": "They agree on its sign, and span 0.36 eV (4% of ωB97M-V's).", "of_which_eV": {"zero-point": -0.07, "spin–orbit": -0.03}, "dissociation_energy_of_IrCp(CO)(py)⁺_into_these_in_ωB97M-V_eV": 2.84}, {"dissociative ionisation": "e⁻ + IrCp(CO)(py) → IrCp(CO) + pyridine⁺ + 2 e⁻", "eV": {"ωB97M-V": 10.91, "PBE0-D3(BJ)": 10.8, "r²SCAN-D4": 10.67, "B2GP-PLYP-D3(BJ)": 11.26}, "agreement": "They agree on its sign, and span 0.59 eV (5% of ωB97M-V's).", "of_which_eV": {"zero-point": -0.14, "spin–orbit": -0.03}, "dissociation_energy_of_IrCp(CO)(py)⁺_into_these_in_ωB97M-V_eV": 5.09}, {"dissociative attachment": "e⁻ + IrCp(CO)(py) → IrCp(CO)⁻ + pyridine", "eV": {"ωB97M-V": 0.25, "PBE0-D3(BJ)": 0.29, "r²SCAN-D4": 0.24, "B2GP-PLYP-D3(BJ)": 0.32}, "agreement": "They agree on its sign, and span 0.08 eV (32% of ωB97M-V's).", "of_which_eV": {"zero-point": -0.14, "spin–orbit": -0.01}, "dissociation_energy_of_IrCp(CO)(py)⁻_into_these_in_ωB97M-V_eV": 0.73}, {"ion pair": "e⁻ + IrCp(CO)(py) → IrCp(CO)⁻ + pyridine⁺ + e⁻", "eV": {"ωB97M-V": 9.38, "PBE0-D3(BJ)": 9.24, "r²SCAN-D4": 9.06, "B2GP-PLYP-D3(BJ)": 9.45}, "agreement": "They agree on its sign, and span 0.39 eV (4% of ωB97M-V's).", "of_which_eV": {"zero-point": -0.19, "spin–orbit": -0.01}}]}], "notes": ["In ωB97M-V the lowest dissociative ionisation here is e⁻ + IrCp(CO)(py) → IrCp(py)⁺ + CO + 2 e⁻, at 7.71 eV. It's the lowest in the other methods too.", "In ωB97M-V the lowest dissociative attachment here is e⁻ + IrCp(CO)(py) → IrCp(CO)⁻ + pyridine, at 0.25 eV. It's the lowest in the other methods too."]}, "structures": [{"species": "IrCp(CO)(py)", "spin": "singlet", "in_ωB97X-D3(BJ)": {"parts": [{"part": "Ir", "count": 1, "Hirshfeld_charge_e": 0.0}, {"part": "Cp", "count": 1, "distances_Å": {"Ir–C": [2.189, 2.226, 2.277, 2.304, 2.314]}, "Hirshfeld_charge_e": -0.08}, {"part": "CO", "count": 1, "distances_Å": {"Ir–C": 1.824}, "Hirshfeld_charge_e": -0.16}, {"part": "py", "count": 1, "distances_Å": {"Ir–N": 2.08}, "Hirshfeld_charge_e": 0.25}], "angles_degrees": {"C–Ir–Cp": [139], "C–Ir–N": [90], "Cp–Ir–N": [131]}, "zero_point_energy_eV": 5.046, "atoms_Å": "Ir 0.000 0.000 0.000; C 0.558 2.029 0.938; C -0.852 1.879 0.731; C -1.331 0.815 1.588; C -0.218 0.276 2.287; C 0.947 0.982 1.823; H 1.210 2.770 0.481; H -1.478 2.519 0.111; H -2.370 0.509 1.697; H -0.242 -0.519 3.031; H 1.970 0.786 2.148; C -0.911 -0.487 -1.504; O -1.468 -0.812 -2.471; C 2.050 -1.432 -1.692; C 3.085 -2.310 -1.998; C 3.582 -3.149 -1.004; C 3.007 -3.081 0.264; C 1.963 -2.192 0.486; N 1.491 -1.371 -0.471; H 1.645 -0.743 -2.433; H 3.495 -2.319 -3.010; H 4.399 -3.845 -1.213; H 3.350 -3.719 1.082; H 1.463 -2.122 1.453"}}, {"species": "IrCp(CO)(py)⁺", "spin": "doublet", "⟨S²⟩_in_ωB97M-V": 0.76, "starts_relaxed": {"by the learned potential": 32, "by DFT": 2}, "in_ωB97X-D3(BJ)": {"parts": [{"part": "Ir", "count": 1, "Hirshfeld_charge_e": 0.2, "Hirshfeld_spin": 0.56}, {"part": "Cp", "count": 1, "distances_Å": {"Ir–C": [2.184, 2.187, 2.221, 2.241, 2.246]}, "Hirshfeld_charge_e": 0.32, "Hirshfeld_spin": 0.28}, {"part": "CO", "count": 1, "distances_Å": {"Ir–C": 1.896}, "Hirshfeld_charge_e": 0.07, "Hirshfeld_spin": 0.11}, {"part": "py", "count": 1, "distances_Å": {"Ir–N": 2.092}, "Hirshfeld_charge_e": 0.41, "Hirshfeld_spin": 0.06}], "angles_degrees": {"C–Ir–Cp": [131], "C–Ir–N": [95], "Cp–Ir–N": [134]}, "zero_point_energy_eV": 5.07, "atoms_Å": "Ir 0.000 0.000 0.000; C -0.333 0.360 2.192; C 0.890 0.982 1.782; C 0.589 2.001 0.820; C -0.817 1.945 0.565; C -1.387 0.932 1.411; H -0.443 -0.432 2.933; H 1.882 0.762 2.177; H 1.305 2.665 0.336; H -1.367 2.584 -0.125; H -2.444 0.672 1.475; C -1.151 -0.516 -1.415; O -1.889 -0.778 -2.241; C 2.105 -2.089 0.424; C 3.146 -2.961 0.140; C 3.610 -3.056 -1.172; C 3.005 -2.273 -2.155; C 1.963 -1.429 -1.797; N 1.523 -1.334 -0.528; H 1.709 -1.985 1.435; H 3.582 -3.557 0.944; H 4.429 -3.734 -1.426; H 3.330 -2.312 -3.197; H 1.460 -0.804 -2.536"}}, {"species": "IrCp(CO)(py)⁻", "spin": "doublet", "⟨S²⟩_in_ωB97M-V": 0.77, "starts_relaxed": {"by the learned potential": 28, "by DFT": 2}, "in_ωB97X-D3(BJ)": {"parts": [{"part": "Ir", "count": 1, "Hirshfeld_charge_e": 0.08, "Hirshfeld_spin": 0.01}, {"part": "Cp", "count": 1, "distances_Å": {"Ir–C": [2.218, 2.224, 2.309, 2.335, 2.337]}, "Hirshfeld_charge_e": -0.3, "Hirshfeld_spin": 0.01}, {"part": "CO", "count": 1, "distances_Å": {"Ir–C": 1.802}, "Hirshfeld_charge_e": -0.24, "Hirshfeld_spin": 0.01}, {"part": "py", "count": 1, "distances_Å": {"Ir–N": 2.061}, "Hirshfeld_charge_e": -0.54, "Hirshfeld_spin": 0.98}], "angles_degrees": {"C–Ir–Cp": [143], "C–Ir–N": [91], "Cp–Ir–N": [126]}, "zero_point_energy_eV": 4.884, "atoms_Å": "Ir 0.000 0.000 0.000; C 0.778 2.102 0.662; C -0.648 2.050 0.570; C -1.131 1.109 1.552; C -0.004 0.581 2.262; C 1.158 1.133 1.645; H 1.449 2.714 0.063; H -1.270 2.660 -0.085; H -2.179 0.897 1.767; H -0.025 -0.141 3.077; H 2.186 0.865 1.893; C -1.076 -0.818 -1.191; O -1.774 -1.355 -1.965; C 2.346 -0.967 -1.670; C 3.494 -1.661 -1.961; C 3.971 -2.693 -1.094; C 3.162 -2.949 0.055; C 2.021 -2.225 0.292; N 1.582 -1.206 -0.540; H 1.969 -0.179 -2.324; H 4.034 -1.405 -2.880; H 4.880 -3.260 -1.306; H 3.432 -3.737 0.768; H 1.388 -2.418 1.160"}}], "notes_on_the_results": {"doubts": ["ωB97M-V lies 0.32 eV outside the other functionals' range for e⁻ + IrCp(CO)(py) → IrCp(py)⁺ + CO + 2 e⁻ (and over 0.3 eV for 1 more threshold), so the main value is unsure. In smaller compounds of transition metals where it did so, CCSD(T) usually lay towards the others.", "The triplet of Ir(CO)(py)⁻ lies too close to its singlet to be sure of its spin.", "In ωB97M-V, Ir(CO)(py)⁻ is a mixture of spins (⟨S²⟩ is 1.03, against 0.00 for a pure singlet), and no energy is corrected for that.", "The singlet of IrCp(CO) lies too close to its triplet to be sure of its spin."]}, "run_times": ["ωB97X-D3(BJ) relaxations of a neutral species, with its vibrations, and its single points in four functionals and with spin–orbit coupling, and its ions at that structure, its Hartree–Fock orbitals and its dipole in small fields, in PySCF, 2 runs (22 to 24 atoms): 1,276 to 2,626 s each on 16 vCPUs (AMD EPYC, Intel Xeon).", "search over the ions' shapes, conformers and spins, with the learned potential OrbMol-v2, 6 runs (10 to 24 atoms): 28 to 291 s each on 4 vCPUs (AMD EPYC).", "ωB97X-D3(BJ) relaxations of a cation, with its vibrations, and its single points in four functionals and with spin–orbit coupling, in PySCF, 2 runs (22 to 24 atoms): 1,576 to 3,049 s each on 16 vCPUs (AMD EPYC).", "ωB97X-D3(BJ) relaxations of an anion, with its vibrations, and its single points in four functionals and with spin–orbit coupling, in PySCF, 2 runs (22 to 24 atoms): 2,618 to 2,822 s each on 16 vCPUs (AMD EPYC).", "search over shapes, conformers and spins, with the learned potential OrbMol-v2 (14 atoms): 24 s on 4 vCPUs (AMD EPYC).", "ωB97X-D3(BJ) relaxations of a neutral species, with its vibrations, and its single points in four functionals and with spin–orbit coupling, and its ions at that structure, its Hartree–Fock orbitals and its dipole in small fields, in PySCF, 2 runs (13 to 14 atoms): 2,103 to 2,201 s each on 8 vCPUs (AMD EPYC).", "ωB97X-D3(BJ) relaxations of a cation, with its vibrations, and its single points in four functionals and with spin–orbit coupling, in PySCF, 2 runs (13 to 14 atoms): 935 to 975 s each on 8 vCPUs (AMD EPYC).", "ωB97X-D3(BJ) relaxations of an anion, with its vibrations, and its single points in four functionals and with spin–orbit coupling, in PySCF, 2 runs (13 to 14 atoms): 1,536 to 2,358 s each on 8 vCPUs (AMD EPYC, Intel Xeon).", "ωB97X-D3(BJ) relaxations of a neutral species, with its vibrations, and its single points in four functionals and with spin–orbit coupling, and its ions at that structure, its Hartree–Fock orbitals and its dipole in small fields, in PySCF, 3 runs (2 to 11 atoms): 21 to 590 s each on 4 vCPUs (AMD EPYC).", "ωB97X-D3(BJ) relaxations of a cation, with its vibrations, and its single points in four functionals and with spin–orbit coupling, in PySCF, 3 runs (2 to 11 atoms): 26 to 1,861 s each on 4 vCPUs (AMD EPYC, Intel Xeon).", "ωB97X-D3(BJ) relaxations of an anion, with its vibrations, and its single points in four functionals and with spin–orbit coupling, in PySCF (10 atoms): 441 s on 4 vCPUs (AMD EPYC).", "ωB97X-D3(BJ) relaxations of an anion, in PySCF, 2 runs (2 to 11 atoms): 14 to 216 s each on 4 vCPUs (AMD EPYC)."]}